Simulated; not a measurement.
{"formula": "GaNbO4", "space_group": "C2/m", "property": "a calculation that gave no result", "of": {"calculation": "a search for hops in a learned potential", "settings": {"ion": "O", "by": "interstitial"}}, "method": {"name": "a search for hops in a learned potential, for the crystal as relaxed in r²SCAN", "program": "UPET 0.3.1, and the DFT code"}, "notes": ["The remaining notes are on the crystal's structure and ground state.", "In a wide-gap oxide of Ti, V, Nb, Ta, Mo or W, the gap in r²SCAN is typically 0 to 15% below the measured edge of absorption, by our tests."], "caution": "Some of these results are doubtful; see the notes after them.", "structure": {"cell": {"a": 12.491, "b": 3.795, "c": 6.622, "beta": 107.9}, "sites": [["Ga", "4i", 0.1976, 0, 0.316], ["Nb", "4i", 0.1035, 0, 0.7323], ["O", "4i", 0.0543, 0, 0.3649], ["O", "4i", 0.1379, 0, 0.0162], ["O", "4i", 0.259, 0, 0.6454], ["O", "4i", 0.3621, 0, 0.2979]], "relaxed_in": "r²SCAN", "starting_structure": "a measured one from the Crystallography Open Database"}, "ground_state": {"method": "r²SCAN", "program": "dft", "energy_above_hull_meV_per_atom": 0, "magnetic_order": "none"}, "notes_on_the_results": {"notes": ["No barrier is given for interstitial O, since the search in the learned potential failed to reach the saddle of a hop that may decide the barrier, and a second search, in PET-OMat, gave no sound path either. So DFT had no sound path to calculate. The search ran in the learned potential PET-MAD, in a supercell of 72 atoms that repeats every 9.5 Å, with the crystal's lattice held. The interstitial and its saddles were then relaxed again in a cell of 288 atoms (15.2 Å), whose energies are given. The potential has no notion of charge. The interstitial can rest in several forms. Form A is at (0.44, 0.50, 0.04), with 1 Nb at 1.91 Å and 1 O at 1.47 Å. Form B, which is 0.11 eV higher, is at (0.03, 0.27, 0.31), with 1 Nb at 1.96 Å and 1 O at 1.48 Å. Form C, which is 0.12 eV higher, is at (0.41, 0.25, 0.02), with 1 Nb at 1.95 Å and 1 O at 1.48 Å. Form D, which is 0.17 eV higher, is a pair of O atoms 1.49 Å apart that share one O2 site. Energies are counted from the interstitial's lowest form. The interstitial's lowest hops are one from form B to form B, in which 2 atoms move together, by 1.08 and 1.08 Å, with its saddle at 0.12 eV; one from form B to form D, in which 3 atoms move together, by 3.20, 2.25 and 0.77 Å, at 1.58 eV in the smaller cell. A saddle that is given only for the smaller cell couldn't be followed into the larger. Of 40 candidate hops, 2 were followed to a saddle. As the potential relaxes them, without DFT, the hops that it followed to a saddle cross the crystal along b at 1.58 eV, which is at best an upper limit. That figure doesn't count as a value. Halfway along, and roughly relaxed by the potential in the smaller cell, 2 hops whose saddles weren't reached lie at 0.12 eV (though its saddle is probably over 0.17) and 0.40 eV. The search broke down there, so that is no result. One of their bands had its highest image at 4.00 eV when given up, which is no result either. The search was then repeated with PET-OMat as the potential. As the potential relaxes them, without DFT, the hops that it followed to a saddle cross the crystal along b at 0.57 eV, which fails a check and may be far off. That figure doesn't count as a value. Halfway along, and roughly relaxed by the potential in the smaller cell, one hop whose saddle wasn't reached lies at 0.26 eV (though its saddle is probably over 0.44). The search broke down there, so that is no result. Its band had its highest image at 1.74 eV when given up, which is no result either. Every barrier, place, length and energy here, but the perfect crystal's, comes from structures that the learned potential relaxed and DFT didn't. Fixed settings of the search for hops, unless a run says otherwise: BFGS relaxes the defect's forms to 0.015 eV/Å or for 150 steps, whichever comes first. A band starts with 5 to 9 images between its ends, and has springs of 1 eV/Å² and the improved tangent. FIRE moves it to 0.3 eV/Å or for 25 steps, and then, with its top image climbing and looser limits for the others, to 0.04 eV/Å or for 80 steps. A band that passes a resting place is split there. A top image that hasn't settled is then moved on its own, by BFGS. A hop is given up if its ends relax to other places, if over 0.12 eV/Å is left on its top image, or if an atom jumps over 2.2 Å between images. In a larger cell BFGS relaxes each form and saddle to 0.01 eV/Å or for 110 steps, with a saddle kept from moving along its band. Any band still running 120 minutes into the search is stopped, and so is any relaxation at 180 minutes. Within one search, any second potential only recalculates the energies, with no atom moved, and its figures aren't given here.", "In hindsight, the atoms don't move in step in the hop whose moves are 3.20, 2.25 and 0.77 Å, though they're said to move together. At the top of its path, at least one of them has under a third of the fastest one's pace, for the length of its move.", "The remaining notes are on the crystal's structure and ground state.", "The crystal's relaxation began in space group C2 with 12 atoms in the primitive cell, and ended within 0.03 Å of the higher symmetry of space group C2/m."]}, "run_times": {"this_calculation": ["The learned potential PET-MAD, relaxations and nudged elastic bands for an interstitial's hops (73 atoms, at least 2 paths, minima and saddles relaxed again with 289 atoms): 89 min on 16 vCPUs (AMD EPYC).", "The learned potential PET-OMat, relaxations and nudged elastic bands for an interstitial's hops (73 atoms, at least 15 paths, minima and saddles relaxed again with 289 atoms): 80 min on 16 vCPUs (AMD EPYC).", "Together these used 45 vCPU-hours."]}}